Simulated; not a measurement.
{"formula": "C12H11N3O5", "space_group": "P2_1", "property": "electric field gradients and quadrupole couplings", "method": {"name": "r²SCAN+rVV10", "program": "dft", "known_error": "In our tests on 74 crystals, 83 quadrupole couplings of various elements lay typically 10% from the measured ones, and within 25% four times in five, though small ones can be far off."}, "notes": ["The gradients are for atoms at rest. Vzz is the tensor's principal value of largest size. A coupling is the size of eQVzz/h, for the isotope's tabulated quadrupole moment Q (Stone, IAEA, INDC(NDS)-0833, 2021). A site's number counts its element's sites in the structure's order.", "Our tests had no ²H, and no ¹⁴N in a molecule. Where water or a CH₃, NH₃ or NH₄ group turns, a measured coupling is an average, and can be far smaller.", "The remaining notes are on the crystal's structure and ground state.", "In a crystal of molecules, the gap in r²SCAN+rVV10 was typically 35 to 45% narrower than by G₀W₀ in our tests."], "caution": "Some of these results are doubtful; see the notes after them.", "values": {"sites": {"C1": {"Vzz_1e21_V_per_m2": 3.53, "asymmetry": 0.32}, "C2": {"Vzz_1e21_V_per_m2": 4.21, "asymmetry": 0.09}, "C3": {"Vzz_1e21_V_per_m2": -3.18, "asymmetry": 0.84}, "C4": {"Vzz_1e21_V_per_m2": 1.4, "asymmetry": 0.69}, "C5": {"Vzz_1e21_V_per_m2": 2.53, "asymmetry": 0.11}, "C6": {"Vzz_1e21_V_per_m2": 2.0, "asymmetry": 0.47}, "C7": {"Vzz_1e21_V_per_m2": -3.04, "asymmetry": 0.69}, "C8": {"Vzz_1e21_V_per_m2": -2.98, "asymmetry": 0.86}, "C9": {"Vzz_1e21_V_per_m2": 3.52, "asymmetry": 0.36}, "C10": {"Vzz_1e21_V_per_m2": 3.58, "asymmetry": 0.7}, "C11": {"Vzz_1e21_V_per_m2": 2.92, "asymmetry": 0.49}, "C12": {"Vzz_1e21_V_per_m2": 1.87, "asymmetry": 0.41}, "H1": {"Vzz_1e21_V_per_m2": 2.82, "asymmetry": 0.01, "isotope": "2H", "quadrupole_coupling_size_MHz": 0.195, "highest_NQR_line_MHz": 0.147}, "H2": {"Vzz_1e21_V_per_m2": 2.8, "asymmetry": 0.06, "isotope": "2H", "quadrupole_coupling_size_MHz": 0.194, "highest_NQR_line_MHz": 0.148}, "H3": {"Vzz_1e21_V_per_m2": 1.75, "asymmetry": 0.24, "isotope": "2H", "quadrupole_coupling_size_MHz": 0.121, "highest_NQR_line_MHz": 0.098}, "H4": {"Vzz_1e21_V_per_m2": 2.84, "asymmetry": 0.07, "isotope": "2H", "quadrupole_coupling_size_MHz": 0.196, "highest_NQR_line_MHz": 0.15}, "H5": {"Vzz_1e21_V_per_m2": 2.89, "asymmetry": 0.06, "isotope": "2H", "quadrupole_coupling_size_MHz": 0.2, "highest_NQR_line_MHz": 0.153}, "H6": {"Vzz_1e21_V_per_m2": 0.89, "asymmetry": 0.56, "isotope": "2H", "quadrupole_coupling_size_MHz": 0.061, "highest_NQR_line_MHz": 0.055}, "H7": {"Vzz_1e21_V_per_m2": 2.78, "asymmetry": 0.08, "isotope": "2H", "quadrupole_coupling_size_MHz": 0.192, "highest_NQR_line_MHz": 0.148}, "H8": {"Vzz_1e21_V_per_m2": 2.83, "asymmetry": 0.05, "isotope": "2H", "quadrupole_coupling_size_MHz": 0.196, "highest_NQR_line_MHz": 0.149}, "H9": {"Vzz_1e21_V_per_m2": 3.46, "asymmetry": 0.18, "isotope": "2H", "quadrupole_coupling_size_MHz": 0.239, "highest_NQR_line_MHz": 0.19}, "H10": {"Vzz_1e21_V_per_m2": 2.82, "asymmetry": 0.1, "isotope": "2H", "quadrupole_coupling_size_MHz": 0.195, "highest_NQR_line_MHz": 0.151}, "H11": {"Vzz_1e21_V_per_m2": 3.47, "asymmetry": 0.17, "isotope": "2H", "quadrupole_coupling_size_MHz": 0.24, "highest_NQR_line_MHz": 0.19}, "O1": {"Vzz_1e21_V_per_m2": -11.7, "asymmetry": 0.6, "isotope": "17O", "quadrupole_coupling_size_MHz": 7.23, "highest_NQR_line_MHz": 2.04}, "O2": {"Vzz_1e21_V_per_m2": 9.99, "asymmetry": 0.97, "isotope": "17O", "quadrupole_coupling_size_MHz": 6.18, "highest_NQR_line_MHz": 1.64}, "O3": {"Vzz_1e21_V_per_m2": 12.9, "asymmetry": 0.09, "isotope": "17O", "quadrupole_coupling_size_MHz": 7.99, "highest_NQR_line_MHz": 2.39}, "O4": {"Vzz_1e21_V_per_m2": -21.8, "asymmetry": 0.76, "isotope": "17O", "quadrupole_coupling_size_MHz": 13.5, "highest_NQR_line_MHz": 3.71}, "O5": {"Vzz_1e21_V_per_m2": -21.7, "asymmetry": 0.76, "isotope": "17O", "quadrupole_coupling_size_MHz": 13.5, "highest_NQR_line_MHz": 3.71}, "N1": {"Vzz_1e21_V_per_m2": 3.23, "asymmetry": 0.15, "Vzz_axis": "at 89° to the line to its nearest atom, an H", "isotope": "14N", "quadrupole_coupling_size_MHz": 1.6, "highest_NQR_line_MHz": 1.26}, "N2": {"Vzz_1e21_V_per_m2": -7.42, "asymmetry": 0.29, "Vzz_axis": "at 87° to the line to its nearest atom, an H", "isotope": "14N", "quadrupole_coupling_size_MHz": 3.67, "highest_NQR_line_MHz": 3.01}, "N3": {"Vzz_1e21_V_per_m2": -2.32, "asymmetry": 0.34, "Vzz_axis": "at 60° to its shortest bond (to O)", "isotope": "14N", "quadrupole_coupling_size_MHz": 1.14, "highest_NQR_line_MHz": 0.955}}}, "structure": {"cell": {"a": 10.89, "b": 4.506, "c": 11.806, "beta": 97.84}, "sites": [["C", "2a", 0.0607, 0, 0.2697], ["C", "2a", 0.1283, 0.3228, 0.4384], ["C", "2a", 0.14, 0.9056, 0.9116], ["C", "2a", 0.1472, 0.2199, 0.3316], ["C", "2a", 0.2095, 0.5233, 0.499], ["C", "2a", 0.2143, 0.6911, 0.9667], ["C", "2a", 0.25, 0.3201, 0.2802], ["C", "2a", 0.2589, 0.9184, 0.7609], ["C", "2a", 0.3101, 0.6258, 0.451], ["C", "2a", 0.3156, 0.5801, 0.9162], ["C", "2a", 0.3295, 0.5303, 0.3422], ["C", "2a", 0.3362, 0.7014, 0.8099], ["H", "2a", 0.0485, 0.2429, 0.4751], ["H", "2a", 0.0605, 0.997, 0.9453], ["H", "2a", 0.1048, 0.1823, 0.7672], ["H", "2a", 0.1952, 0.6058, 0.0481], ["H", "2a", 0.1917, 0.5972, 0.5822], ["H", "2a", 0.1933, 0.0537, 0.1624], ["H", "2a", 0.2715, 1.0251, 0.681], ["H", "2a", 0.3746, 0.7849, 0.4945], ["H", "2a", 0.373, 0.2885, 0.044], ["H", "2a", 0.4118, 0.6217, 0.7673], ["H", "2a", 0.4535, 0.2704, 0.9253], ["O", "2a", 0.0328, 0.421, 0.6874], ["O", "2a", 0.0874, 0.9031, 0.1738], ["O", "2a", 0.2695, 0.2095, 0.1808], ["O", "2a", 0.4329, 0.6432, 0.1906], ["O", "2a", 0.4841, 0.2769, 0.6397], ["N", "2a", 0.1625, 0.016, 0.8106], ["N", "2a", 0.3898, 0.3691, 0.9676], ["N", "2a", 0.4323, 0.656, 0.2951]], "relaxed_in": "r²SCAN+rVV10", "starting_structure": "a measured one from the Crystallography Open Database"}, "ground_state": {"method": "r²SCAN+rVV10", "program": "dft", "energy_above_hull_meV_per_atom": 290, "magnetic_order": "none"}, "notes_on_the_results": {"notes": ["By Löwdin's projections, N1's p orbital along the axis of Vzz holds 1.18 electrons, and the two across it 1.39 each on average; N2's p orbital along the axis of Vzz holds 1.65 electrons, and the two across it 1.29 each on average; N3's p orbital along the axis of Vzz holds 1.13 electrons, and the two across it 1.06 each on average. These counts move charge from anions to cations, so they compare only between sites with like neighbours, and to about 0.03 electron. In our tests such counts followed large changes of a gradient, but not always those of about 10%.", "Where the asymmetry is near 1, Vzz's sign and axis say little."]}, "run_times": {"this_property": ["r²SCAN+rVV10 single point with electric field gradients (62 atoms, 72 k-points): 68 s on 16 vCPUs (Intel Xeon).", "r²SCAN+rVV10 single point (62 atoms, 72 k-points): 70 s on 16 vCPUs (Intel Xeon).", "Together these used 37 vCPU-minutes."]}}